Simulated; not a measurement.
{"formula": "SrCuInS3", "space_group": "P2_1/m", "property": "point defect", "of": {"defect": "In vacancy"}, "method": {"name": "HSE06 supercell at one k-point, with the atoms held where r²SCAN left them after a search in PBEsol, and corrected for its size", "program": "VASP 6.6.1, with our DFT code for the band gap and the permittivities, and pydefect 0.10.1 for the correction"}, "notes": ["Charges from +1 to −3 were calculated, in a supercell of 48 atoms whose images lie 10.2 Å apart. There, at one mean-value k-point, away from Γ, VASP relaxed 34 defect structures with PBEsol, and then, with r²SCAN, the best at each charge that the defect held. A relaxation stops, often at its first step in the second functional, once it is predicted to gain under 4 meV more in the first or 8 meV in the second, and that gain is counted. One that runs out of steps may have up to 50 meV left. The size correction (after Kumagai and Oba) uses a static permittivity of 12 to 21 by axis.", "The remaining notes are on the crystal's structure and ground state.", "r²SCAN puts Cu's and Ag's filled d levels too high, so such a compound's gap is typically 0.6 to 1.1 eV too narrow, and can close."], "caution": "Some of these results are doubtful; see the notes after them.", "values": {"host_band_gap_eV": 1.67, "stable_charges": null, "transition_levels": [{"charges": "+1/-3", "above_valence_band_eV": null, "below_conduction_band_eV": null}]}, "structure": {"cell": {"a": 8.117, "b": 3.914, "c": 8.478, "beta": 104.28}, "sites": [["Sr", "2e", 0.1881, 0.25, 0.2435], ["Cu", "2e", 0.0696, 0.25, 0.5795], ["In", "2e", 0.667, 0.25, 0.1561], ["S", "2e", 0.1117, 0.25, 0.8631], ["S", "2e", 0.56, 0.25, 0.8422], ["S", "2e", 0.7754, 0.25, 0.4702]], "relaxed_in": "r²SCAN", "starting_structure": "a calculated one from the Open Quantum Materials Database"}, "ground_state": {"method": "r²SCAN", "program": "our DFT code", "energy_above_hull_meV_per_atom": 48, "magnetic_order": "none"}, "notes_on_the_results": {"notes": ["VASP then ran HSE06 on four of the defect's structures and on the perfect cell, with the atoms held. Those are the states that were stable in r²SCAN or might become so, and the hybrid hasn't tested any other charge. The valence-band top is the perfect cell's highest level, moved by r²SCAN's step from its k-point to the true top, and the gap of 1.7 eV is HSE06's by our DFT code.", "As the Fermi level rises through the gap, the defect's charge seems to go from +1 to −3. (+1/−3) isn't settled: at a charge of −2, the search for a trapped hole found only one that has at most a quarter of its orbital on any one atom, and whose depth this method can't give. Such a carrier can still be a small polaron that one atom shares with its neighbours. By r²SCAN or r²SCAN+rVV10, with the self-interaction taken out, most that we examined had over two thirds of their orbital on seven atoms. Whatever that state's energy, the charges −1 and −3 cross 0.21 eV above the valence-band top and 1.46 eV below the conduction-band bottom. The charge of +1 may not be stable at all, since the state at a charge of −2 may lie lower.", "Counting from the valence-band top, the study from r²SCAN's energies, in the same gap, has (+1/−3) unsettled at 0.25 eV. Not all of that study's levels are settled.", "At a charge of −3, its 6 nearest S (at first 2.59 to 2.69 Å away) move about 0.15 Å outwards. At a charge of +1, one Cu atom nearby moves 3.4 Å, into the empty site, and then has 4 S at 2.24 to 2.35 Å, and 3 atoms have between them formed 2 S–S bonds of 2.09 to 2.14 Å.", "At a charge of +1 at least one starting structure didn't settle, or rearranged the whole cell, and is left out. At a charge of −1 or above, the vacancy's holes can bond the anions around it in many ways. So further starting structures brought those anions together, or moved one towards the empty site. The most promising new structures, if any, were also relaxed in r²SCAN, and count where it finds them clearly lower. A still lower one isn't ruled out.", "These further numbers aren't settled. By HSE06's own states, at +1, 0, −1 and −3, (+1/−3) lies 0.29 eV above the valence-band top.", "At a charge of +1 it has in effect become Cu on In's site beside a vacancy of Cu. No barrier to that change was calculated, so a plain vacancy may persist, with other levels. Only the nearest neighbours are listed, so longer bonds may be left out.", "The study in r²SCAN has these doubts, which the hybrid hasn't tested. With the Fermi level at the conduction-band bottom, Sr on In's site and a distant vacancy of Sr together cost 0.8 eV less, so there this vacancy may turn into such a pair. With the Fermi level at the conduction-band bottom, Cu on In's site and a distant vacancy of Cu together cost 0.7 eV less, so there this vacancy may turn into such a pair."], "on_the_method": {"known_error": "This sort of defect wasn't checked systematically, but donors' levels deeper than 0.1 eV were 0.3 eV from measured ones on average, and anion vacancies' 0.5 eV."}}, "run_times": {"this_property": ["Our DFT code, r²SCAN single point (12 atoms, 36 k-points): 11 s on 4 vCPUs (Intel Xeon).", "Our DFT code, HSE06 single point with band energies (12 atoms, 70 k-points, bands at 1 k-point): 97 s on 16 vCPUs (AMD EPYC).", "Our DFT code, r²SCAN single point with band energies (12 atoms, 72 k-points, bands at 4 k-points): 20 s on 4 vCPUs (Intel Xeon).", "Our DFT code, r²SCAN DFPT Γ-point phonons, permittivity and Born charges with their ground state (12 atoms, 80 k-points, further k-points of its own for the field's response): 91 s on 16 vCPUs (Intel Xeon).", "pydefect, finite-size charge corrections, 46 runs: 2 to 3 s each on 4 vCPUs, summing to 1.8 min.", "Its runs, timed or not, include those on the perfect crystal, and the semilocal search for the defect's structures."]}}